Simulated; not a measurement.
{"material": "I4/mmm In(101) on P6₃/mmc MoS₂(0001)", "family": "metals on semiconductors and insulators", "design": {"substrate": "MoS2", "film": "In", "fit": 1}, "method": "One abrupt interface between two stoichiometric slabs in vacuum, at 0 K, with the film strained to the substrate. Indices are on the axes of each space group's standard setting. Each crystal was relaxed beforehand in r²SCAN+rVV10 in VASP. The learned potential PET-MAD ranked its faces and endings, and with D3 chose the arrangement, and but for magnetic metals and some other magnets set the film's thinning and inner displacements and each slab's far face, which DFT holds as they are. r²SCAN+rVV10 in our DFT code (PAW, 480 eV, dipole correction) relaxed up to 6 Å on each side of the interface, and the same atoms of each slab alone, for up to three pairs of endings. The values are those of the pair with the highest work of separation less the cost of its two cuts, which is the potential's less what the bare slabs gain in DFT. Band edges are those of the unstrained bulk crystals in HSE06, plus any spin–orbit shift from r²SCAN in VASP, lined up by the atoms' potentials in each slab's middle, and followed to the interface along any field there.", "check_against_measurements": {"summary": "The barriers were compared with published measurements on 249 pairs, whatever face was measured and with a pair's two barriers related by its measured gap, and were 0.45 eV off for electrons and 0.53 for holes (root mean square), with the largest misses on wide gaps. Their differences between two substrates under one metal beat predicting none, though for electrons only narrowly without the gaps of over 5 eV, but those between two metals on one substrate didn't: they were 0.44 eV off against 0.38, though 70% of those measured at 0.2 eV or more had the right sign. The works were compared with those of 62 pairs, mostly from liquid drops on ceramics or glass and then raised by 28% (the median by which the solid metals' calculated surface energies exceed their liquids' measured surface tensions), and were 0.76 J/m² too high on average, most of all on nitrides, SiC and diamond, and their differences were worse than predicting none (1.04 against 0.54 J/m²). The dipole is unchecked. Where two metals' barriers were calculated to differ by 0.65 eV or more, the measured difference was typically a third of that, so a ranking of metals is the calculation's, and may not hold in real contacts. The 25 electron barriers that were calculated at 0.6 eV or less, with 1.5 eV or more for holes, were 0.5 eV too low on average. About a fifth of the library was added after this comparison: most of its magnets, ordered alloys and semimetals, every crystal of over 24 atoms, and those with Pr, Nd or a noble gas. Eleven electron barriers with those metals, seven of them Cr's, were then 0.77 eV off, or 0.43 without Cr on BN, which was 2.2 eV too low. Three more were stopped unfinished.", "properties": {"electron barrier": {"bar": "missed, with an error in a change of substrate of 0.63 eV, against a bar of 0.40 and 1.31 for predicting no change", "least_change_taken_as_resolved": "0.65 eV"}, "hole barrier": {"bar": "missed, with an error in a change of substrate of 0.80 eV, against a bar of 0.40 and 1.71 for predicting no change", "least_change_taken_as_resolved": "0.8 eV"}}, "failed": {"a barrier's change between two metals on one substrate": "an error of 0.44 eV, against a bar of 0.40 and 0.38 for predicting no change", "work of separation": "an error in a change of 1.04 J/m², against a bar of 0.45 and 0.54 for predicting no change"}}, "warnings": ["Nothing tests how far the two crystals would react in time, or whether this interface could be grown. Other faces, endings or oxygen contents can give very different values."], "caution": "Some of these results are doubtful; see the notes after them.", "substrate": {"formula": "MoS2", "space_group": "P6_3/mmc", "face": "(0001)", "cells_in_the_ending": 1, "outer_planes_before_relaxing": "S, Mo at 1.6 Å", "on_the_relaxed_bare_face": "each element's outermost atom lies at a depth of 0.0 Å for S and 1.6 Å for Mo", "hse06_gap_eV": 1.45, "r2scan_rvv10_gap_without_spin_orbit_coupling_eV": 1.01, "spin_orbit_coupling_included": true, "bare_ionisation_energy_eV": 5.73, "bare_electron_affinity_eV": 4.29}, "film": {"formula": "In", "space_group": "I4/mmm", "face": "(101)", "cells_in_the_ending": 1, "outer_planes_before_relaxing": "In, In at 2.7 Å", "note": "The lattice lengths are the unstrained crystal's, and the bare levels the strained film's.", "bare_work_function_eV": 3.92}, "fit": "1 cell of In(101) on 1 of MoS₂(0001), with [1-1-1] along [11-20], in 8.7 Å² and 17 atoms; the film is strained by −4.0% and −4.6% in the plane and +6.6% along its normal", "values": {"electron_barrier_eV": 0.39, "hole_barrier_eV": 1.06, "work_of_separation_J_per_m2": 0.52, "shortest_distance_across_A": 3.01, "interface_dipole_eV": -0.75}, "standard_errors": {}, "definitions": {"electron_barrier_eV": "The substrate's conduction edge less the Fermi level.", "hole_barrier_eV": "The Fermi level less the substrate's valence edge.", "work_of_separation_J_per_m2": "The energy to part the interface into two relaxed slabs, with the film still strained.", "shortest_distance_across_A": "The shortest distance between an atom of the substrate and one of the film.", "interface_dipole_eV": "How far joining raises the film's levels against the substrate's, from where a common vacuum level puts them."}, "search": ["the learned potential PET-MAD, with D3's dispersion, relaxed 32 placings, and has a work of separation of 0.60 J/m² for this one", "MoS₂ ends, before relaxing and in one cell of its face, in S, Mo at 1.6 Å"], "other_endings": [], "bonding": "shortest distance across 3.01 Å (In–S, the film's atom first); contacts within 1.17 times their covalent radii and 0.7 Å of both atoms' shortest: none", "structure": {"cell_A": [[3.175, 0.0, 0.0], [-1.587, 2.749, 0.0], [0.0, 0.0, 50.4]], "symbols": "S Mo S S Mo S S Mo S S Mo S In In In In In", "substrate_atoms": 12, "positions_from_the_learned_potential_A": [[1.59, 0.92, 7.2], [-0.0, 1.83, 8.75], [1.59, 0.92, 10.31], [-0.0, 1.83, 13.36], [1.59, 0.92, 14.91], [-0.0, 1.83, 16.47], [1.59, 0.92, 19.56], [-0.0, 1.83, 21.11], [1.59, 0.92, 22.67], [0.01, 1.84, 25.65], [1.6, 0.92, 27.22], [0.01, 1.84, 28.77], [0.43, 1.76, 43.2], [-1.18, 2.67, 40.37], [1.97, 0.83, 37.54], [0.44, 1.63, 34.73], [-0.24, 1.99, 31.71]], "relaxed_positions_A": [[1.59, 0.92, 7.2], [-0.0, 1.83, 8.75], [1.59, 0.92, 10.31], [0.0, 1.83, 13.36], [1.59, 0.92, 14.91], [0.0, 1.83, 16.47], [1.59, 0.92, 19.56], [0.0, 1.83, 21.11], [1.59, 0.92, 22.67], [0.02, 1.83, 25.67], [1.61, 0.91, 27.23], [0.02, 1.83, 28.79], [0.53, 1.7, 43.37], [-1.08, 2.6, 40.54], [2.07, 0.76, 37.71], [0.12, 1.82, 34.85], [-0.08, 1.89, 31.8]], "largest_force_eV_per_A": 0.031}, "notes_on_the_results": {"known_limit": "Against measurements of liquid metals on crystals with a gap, this method's works of separation did worse than predicting no change. They are those of ideal, clean faces, and can be many times the measured ones, above all on diamond, SiC and nitrides. ", "warnings": ["The joined cell has rearranged, moving an atom of In in In by 1.3 Å, and another search could end elsewhere.", "The calculated cell of In differs in shape from its measured one by over 5%, so the fit and the strains may not be the real crystal's."]}, "run_times": ["structure search with the learned potential PET-MAD and D3 (17 atoms): 51 s on 16 vCPUs (AMD EPYC).", "r²SCAN+rVV10 potentials and edges of a bulk crystal in our DFT code (6 atoms): 5 s on 16 vCPUs (Intel Xeon).", "HSE06 band edges of a bulk crystal in our DFT code (6 atoms): 6 s on 16 vCPUs (AMD EPYC).", "r²SCAN+rVV10 relaxation of a slab in our DFT code, 3 runs (5 to 17 atoms): 23 to 50 s each on 16 vCPUs (Intel Xeon).", "r²SCAN+rVV10 single point of a slab in our DFT code, 3 runs (5 to 17 atoms): 5 to 16 s each on 16 vCPUs (AMD EPYC)."]}